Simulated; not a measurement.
{"formula": "Mn2Pd4Au3", "space_group": "C2/m", "property": "Bader charges", "method": {"name": "r²SCAN, with Bader's analysis of the density", "program": "our DFT code", "known_error": "In our tests on over 100 crystals, our DFT code's and VASP's mean charges of an element differed by 0.01 e in the median, and by about 0.3 e at most, in perchlorates, where our DFT code's match a calculation with all the electrons."}, "notes": ["Sites are numbered by element in the order of the structure's list, and are given only where an element's atoms differ by 0.05 e or more.", "A Bader charge is not an oxidation state: in a salt it's usually smaller, and in an alloy it also counts how the atoms share the space.", "Our own script averages the atoms' charges, and gives any maximum of the density on a bond between two like atoms of a non-metal or metalloid to those atoms.", "Electrons between the atoms, as in an electride, count as an atom's unless the density has a maximum there.", "The values leave out spin–orbit coupling.", "The remaining notes are on the crystal's structure and ground state.", "r²SCAN can give a metal moments that are too large, or that the real one lacks, and can choose the wrong order."], "values": {"mean_charges_e": {"Mn": 1.03, "Pd": -0.23, "Au": -0.38}, "charges_of_unlike_sites_e": {"Pd1": -0.18, "Pd2": -0.28, "Au1": -0.47, "Au2": -0.33}, "mean_basin_volumes_Å3": {"Mn": 11.0, "Pd": 16.2, "Au": 18.3}}, "structure": {"cell": {"a": 8.843, "b": 4.006, "c": 8.402, "beta": 107.69}, "sites": [["Mn", "4i", 0.3327, 0, 0.7835], ["Pd", "4i", -0.0004, 0, 0.67], ["Pd", "4i", 0.3335, 0, 0.1106], ["Au", "2a", 0, 0, 0], ["Au", "4i", 0.3335, 0, 0.4433]], "relaxed_in": "r²SCAN", "starting_structure": "a calculated one from the Alexandria database"}, "ground_state": {"method": "r²SCAN", "program": "our DFT code", "energy_above_hull_meV_per_atom": 17, "magnetic_order": "antiferromagnetic"}, "run_times": {"this_property": ["Our DFT code, r²SCAN single point with Bader charges (18 atoms, 300 k-points, spin-polarised): 72 s on 16 vCPUs (AMD EPYC)."]}}